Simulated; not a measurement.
{"formula": "Rb3Ce2BiTe6", "space_group": "C2/m", "property": "magnetic ground state among collinear orders", "method": {"name": "r²SCAN+rVV10", "program": "dft", "known_error": "On compounds of Ce, Yb and the actinides in our tests, it told rightly whether a magnet has a net moment or is an antiferromagnet in 29 of 41, and gave moments to 30 of 43 that have no magnetic order. Its competing phases and elements may have used any of our builds. Put on one zero, their energies agreed within 0.13 meV per atom in nine of ten, but about one magnetic run in fifty ended in another state."}, "notes": ["The moments are spins alone, and a site's is that within a sphere whose radius is about 0.4 of its atom's shortest bond.", "The values with spin–orbit coupling rest on a further run, with no atom moved and the spins started along c. All the others leave it out. A small change in Ce's spin doesn't show that the coupling matters little.", "r²SCAN leaves the 4f electron of trivalent Ce at the Fermi level, which can make an insulator a metal. A partly filled 4f shell has several states in r²SCAN, and a calculation can end in one that is up to 0.1 eV per atom above the lowest.", "With spin–orbit coupling a gap in r²SCAN+rVV10 is usually too narrow, so it needn't be nearer the real one than the gap without.", "The moment on Ce is the spin alone, without the orbital moment, which opposes the spin and is usually larger."], "caution": "Some of these results are doubtful; see the notes after them.", "values": {"magnetic_order": "ferromagnetic", "kind_of_order_is_decided_in_this_method": false, "net_moment_μB_per_formula_unit": 2.0, "magnetisation_T": 0.049, "site_moments_μB": {"Ce": 1.04}, "with_spin_orbit": {"sizes_of_spin_moments_μB": {"Ce": 1.03}, "net_spin_moment_μB_per_formula_unit": 1.99}, "without_it_on_the_same_k_points": {"sizes_of_spin_moments_μB": {"Ce": 1.04}, "net_spin_moment_μB_per_formula_unit": 2.0}, "list_of_orders": [{"order": "spins opposed in 2/3 of the Ce–Ce pairs at 4.64 Å and none at 8.84 Å", "energy_meV_per_magnetic_atom": -56}, {"order": "spins opposed in 1/3 of the Ce–Ce pairs at 4.64 Å and none at 8.84 Å", "energy_meV_per_magnetic_atom": -56}, {"order": "spins opposed in all of the Ce–Ce pairs at 4.64 Å and none at 8.84 Å", "energy_meV_per_magnetic_atom": -1.0}, {"order": "spins opposed in all of the Ce–Ce pairs at 4.64 Å and all at 8.84 Å", "energy_meV_per_magnetic_atom": -1.0}, {"order": "parallel spins", "energy_meV_per_magnetic_atom": 0}]}, "structure": {"cell": {"a": 8.041, "b": 13.928, "c": 8.84, "beta": 107.66}, "sites": [["Rb", "2a", 0, 0, 0], ["Rb", "4g", 0, 0.3326, 0], ["Ce", "4h", 0, 0.1666, 0.5], ["Bi", "2d", 0, 0.5, 0.5], ["Te", "4i", 0.2399, 0, 0.7073], ["Te", "8j", 0.2336, 0.3353, 0.707]], "relaxed_in": "r²SCAN+rVV10", "starting_structure": "a calculated one from the Alexandria database"}, "ground_state": {"method": "r²SCAN+rVV10", "program": "dft", "energy_above_hull_meV_per_atom": 6}, "notes_on_the_results": {"notes": ["By their coarse meshes of k-points, the list's energies can be several meV off.", "The magnetic order is undecided, since the lowest states are too close to rank with confidence. One of them has opposed spins and no net moment, and the values are for another.", "No state is clearly lower than this one, of those found from 13 collinear starts. The list's distances and energies, per Ce, are from rougher runs with fewer k-points, on the structure relaxed from parallel spins. With the full k-points, and relaxed only where that promised a gain, the best other state lies 0.1 meV per Ce lower. That is so slight that parallel spins are shown by convention. The list leaves out further states, from −0.6 up.", "The rougher runs and the final ones disagree by far more than their k-points explain, so they probably reached different fillings of the orbitals. So the differences from parallel spins in the list aren't couplings of the spins, and the order is in doubt.", "Beside the open 4f shell of trivalent Ce, the gap in r²SCAN+rVV10 usually opens at the 4f levels, and one of this size was typically a third of HSE06's in our tests."]}}